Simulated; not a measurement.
{"formula": "SrMg(SO4)2", "space_group": "R-3", "property": "effective masses", "method": {"name": "r²SCAN without spin–orbit coupling or phonons, as the bare bands' conductivity masses, averaged over each edge's carriers at 300 K", "program": "The DFT code and BoltzTraP2 26.3.1", "known_error": "We have no test on bands as narrow as its holes', whose masses depend strongly on the functional, and whose real carriers often hop as small polarons, while in our tests the electrons' masses of 12 semiconductors were 8% off HSE06's."}, "notes": ["A carrier's mass is the harmonic mean over directions.", "The distance to the next band is the least at one k-point, among the states within 0.1 eV of the edge.", "Coordinates of k are in the reciprocal axes of the conventional cell.", "The remaining notes are on the crystal's structure and ground state.", "The gap in r²SCAN is typically 20 to 30% too narrow, by our tests."], "structure": {"cell": {"a": 4.794, "c": 21.244}, "sites": [["Sr", "3a", 0, 0, 0], ["Mg", "3b", 0, 0, 0.5], ["S", "6c", 0, 0, 0.2467], ["O", "6c", 0, 0, 0.3166], ["O", "18f", 0.0113, 0.2988, 0.2255]], "relaxed_in": "r²SCAN", "starting_structure": "a calculated one from the Alexandria database"}, "values": {"electron_mass_mₑ": 0.49, "electron_masses_by_direction_mₑ": {"in the ab plane": 0.48, "along c": 0.53}, "electron_density_of_states_mass_mₑ": 0.49, "effective_density_of_conduction_states_at_300_K_per_cm3": 8.6e+18, "conduction_bottom_at": "Γ", "distance_to_the_next_conduction_band_eV": 1.4, "hole_mass_mₑ": 6.6, "hole_masses_by_direction_mₑ": {"in the ab plane": 4.9, "along c": 20}, "hole_density_of_states_mass_mₑ": 11, "effective_density_of_valence_states_at_300_K_per_cm3": 9.6e+20, "valence_top_at": "zone-boundary point k = (0, 0, 1.5)", "distance_to_the_next_valence_band_eV": 0.0}, "ground_state": {"method": "r²SCAN", "program": "dft", "energy_above_hull_meV_per_atom": 20, "magnetic_order": "none"}, "notes_on_the_results": {"notes": ["Two bands meet at the valence top."]}, "run_times": {"this_property": ["r²SCAN single point with band energies, 3 runs (12 atoms, 81 k-points): from 7 s (bands at 1 k-point) to 10 s (bands at 68 k-points) on 4 vCPUs (AMD EPYC), summing to 25 s.", "r²SCAN single point with band energies, 4 runs (12 atoms, 81 k-points): from 8 s (bands at 217 k-points) to 12 s (bands at 320 k-points) on 16 vCPUs (AMD EPYC), summing to 40 s.", "BoltzTraP2, band interpolation and Boltzmann transport (12 atoms, 7 bands, 551 irreducible k-points): 38 s on 4 vCPUs (Intel Xeon).", "Together these used 15 vCPU-minutes."]}}